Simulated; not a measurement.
{"formula": "PdAu2", "space_group": "C2/m", "property": "Bader charges", "method": {"name": "r²SCAN, with Bader's analysis of the density", "program": "our DFT code", "known_error": "In our tests on over 100 crystals, our DFT code's and VASP's mean charges of an element differed by 0.01 e in the median, and by about 0.3 e at most, in perchlorates, where our DFT code's match a calculation with all the electrons."}, "notes": ["A Bader charge is not an oxidation state: in a salt it's usually smaller, and in an alloy it also counts how the atoms share the space.", "Our own script averages the atoms' charges, and gives any maximum of the density on a bond between two like atoms of a non-metal or metalloid to those atoms.", "Electrons between the atoms, as in an electride, count as an atom's unless the density has a maximum there.", "The values leave out spin–orbit coupling."], "values": {"mean_charges_e": {"Pd": 0.08, "Au": -0.04}, "mean_basin_volumes_Å3": {"Pd": 15.2, "Au": 17.3}}, "structure": {"cell": {"a": 8.844, "b": 4.116, "c": 5.689, "beta": 105.87}, "sites": [["Pd", "4i", 0.3329, 0, 0.1674], ["Au", "2a", 0, 0, 0], ["Au", "2c", 0, 0, 0.5], ["Au", "4i", 0.3332, 0, 0.6717]], "relaxed_in": "r²SCAN", "starting_structure": "a calculated one from the Alexandria database"}, "ground_state": {"method": "r²SCAN", "program": "our DFT code", "energy_above_hull_meV_per_atom": 5, "magnetic_order": "none"}, "run_times": {"this_property": ["Our DFT code, r²SCAN single point with Bader charges (6 atoms, 972 k-points): 25 s on 4 vCPUs (AMD EPYC)."]}}